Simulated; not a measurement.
{"material": "amorphous Dy₀.₇Hf₀.₃O₁.₆₅ on 4H-SiC", "family": "amorphous insulators on GaN and silicon carbide", "design": {"channel": "4H-SiC", "host": "Dy", "guest": "Hf", "share": 0.3, "nitrogen": 0}, "what": "one cell of amorphous Dy₀.₇Hf₀.₃O₁.₆₅", "formula": "Dy26Hf11O61", "method": "Quenched from the melt with the learned potential PET-MAD, which also gave the vibrations, and relaxed with its cell in r²SCAN (our DFT code). The gap with vibrations is from one snapshot, so its difference from the gap at rest is noisy. A gap is at Γ. It passes over one filled level for every 20 anions, and up to as many empty ones that are spread over fewer than ten atoms. The optical permittivity is from r²SCAN in VASP.", "check_against_measurements": {"summary": "Barriers for holes were compared with 18 photoemission values from three groups, mostly of simple oxides on GaN. A change of insulator within one group's values was 0.63 eV off, against 1.03 eV for predicting no change, but among the metal oxides alone it was hardly better than predicting no change. Barriers for electrons failed the same check (1.6 eV off, no better than no change), and oxynitrides, the interface's own dipole and the other properties are unchecked.", "properties": {"barrier for holes": {"bar": "missed, with an error in a change of 0.63 eV, where 0.5 was allowed and predicting no change gives 1.03", "least_change_taken_as_resolved": "0.65 eV"}}, "failed": {"barrier for electrons": "an error in a change of 1.63 eV, against a bar of 0.50 and 1.60 for predicting no change"}}, "known_limit": "Against 12 measured cases on GaN and SiC, ten of this method's conduction edges were within about 0.8 eV, as often high as low. MgO's was about 3 eV too low, and that of an oxide of Al and Ti 1.5 eV too high. So a change in the barrier for electrons between insulators was no better than predicting none. Where our DFT code holds a lanthanide's 4f shell in the core, it uses pslibrary's PAW files with an added f projector. That projector was set by agreement with VASP, so a repeat in VASP isn't wholly independent.", "caveats": ["The learned potential treated Dy as Y. DFT has Dy with its 4f shell in the core, so the edges leave out any 4f levels.", "By our own rule, a cell is partly crystallised if its cations' strongest Bragg peak is over half a perfect crystal's. Glassy ones have 0.15 to 0.4 of it, and some lie between.", "The hybrid's gaps of these glasses can miss those of real films by about 2 eV either way. Silica's is 9.9 eV against a measured 8.9 (Afanas'ev and Stesmans, 2000), and MgO's barriers on GaN are 2.3 eV for holes and 0.1 for electrons, against a measured 1.2 and 2.8 (Supardan and colleagues, 2019)."], "quench_ps": 13.8, "partly_crystallised": true, "density_g_cm3": 8.028, "optical_permittivity_zz": 3.742, "gap_ev": {"r2scan": 4.135, "hse06": 5.116, "dielectric_dependent_pbe0": 6.009, "dielectric_dependent_pbe0_with_vibrations": 5.923}, "cations": {"Dy": {"anions_around": 6.308, "median_bond_angstrom": 2.284}, "Hf": {"anions_around": 6.091, "median_bond_angstrom": 2.082}}, "largest_force_left_ev_angstrom": 0.022, "structure_from_learned_potential": {"lattice_angstrom": [[11.431, 0.0, 0.0], [0.0, 11.431, 0.0], [0.0, 0.0, 11.431]], "sites_fractional": [["O", 0.8641, 0.2562, 0.4607], ["O", 0.7342, 0.5991, 0.1689], ["O", 0.4804, 0.9895, 0.0814], ["O", 0.0336, 0.5035, 0.3436], ["Dy", 0.9155, 0.6535, 0.2481], ["Hf", 0.7551, 0.6556, 0.9796], ["O", 0.5431, 0.8391, 0.2941], ["Dy", 0.2056, 0.6591, 0.3193], ["Dy", 0.8992, 0.621, 0.7333], ["O", 0.7888, 0.9591, 0.4938], ["O", 0.2693, 0.6815, 0.5146], ["Dy", 0.366, 0.8878, 0.1965], ["O", 0.5337, 0.3426, 0.8119], ["O", 0.7165, 0.3745, 0.038], ["O", 0.4569, 0.3015, 0.4379], ["Dy", 0.7036, 0.8756, 0.6778], ["Hf", 0.5432, 0.3556, 0.9979], ["O", 0.2198, 0.9962, 0.1276], ["Dy", 0.406, 0.0982, 0.4757], ["Hf", 0.2658, 0.4164, 0.902], ["O", 0.2933, 0.855, 0.3607], ["O", 0.5824, 0.7225, 0.0104], ["Dy", 0.7839, 0.1261, 0.866], ["O", 0.0318, 0.8879, 0.9518], ["Hf", 0.6665, 0.5905, 0.5003], ["Dy", 0.0601, 0.6896, 0.972], ["Hf", 0.1064, 0.4286, 0.1969], ["O", 0.017, 0.9225, 0.55], ["Dy", 0.1702, 0.0897, 0.2887], ["O", 0.5936, 0.0761, 0.3969], ["O", 0.5941, 0.1803, 0.9574], ["O", 0.1177, 0.3772, 0.0193], ["O", 0.0474, 0.7598, 0.3752], ["Dy", 0.527, 0.6421, 0.1905], ["Dy", 0.3727, 0.334, 0.2693], ["Dy", 0.9015, 0.9362, 0.0789], ["Hf", 0.693, 0.4082, 0.7454], ["O", 0.9813, 0.0717, 0.3187], ["Dy", 0.5868, 0.9123, 0.9416], ["O", 0.8857, 0.7445, 0.0732], ["O", 0.4042, 0.9163, 0.575], ["Hf", 0.6894, 0.927, 0.3452], ["Dy", 0.4461, 0.7616, 0.4593], ["Dy", 0.1946, 0.886, 0.5174], ["Dy", 0.3303, 0.109, 0.0234], ["O", 0.7645, 0.9619, 0.9613], ["O", 0.9073, 0.3846, 0.1812], ["O", 0.5412, 0.4471, 0.174], ["O", 0.8875, 0.0506, 0.7189], ["O", 0.2967, 0.441, 0.7274], ["O", 0.3796, 0.115, 0.2802], ["O", 0.8397, 0.6359, 0.443], ["O", 0.899, 0.164, 0.0334], ["O", 0.5312, 0.6036, 0.387], ["O", 0.6905, 0.2554, 0.2522], ["Dy", 0.0152, 0.9036, 0.7617], ["Dy", 0.4421, 0.3734, 0.6193], ["O", 0.0837, 0.6129, 0.1516], ["O", 0.2623, 0.4844, 0.2573], ["Hf", 0.4929, 0.1606, 0.8002], ["O", 0.2001, 0.9211, 0.7119], ["O", 0.7644, 0.7506, 0.8375], ["O", 0.8215, 0.3155, 0.8167], ["O", 0.7802, 0.5052, 0.6265], ["Hf", 0.3667, 0.8843, 0.7431], ["O", 0.1764, 0.2722, 0.2448], ["O", 0.7393, 0.0243, 0.2089], ["O", 0.6319, 0.3003, 0.6226], ["O", 0.0549, 0.7185, 0.7745], ["O", 0.8261, 0.8233, 0.3048], ["O", 0.4053, 0.0112, 0.8636], ["O", 0.3387, 0.2448, 0.8921], ["O", 0.4414, 0.2553, 0.1076], ["O", 0.179, 0.5632, 0.8869], ["O", 0.5526, 0.5417, 0.6439], ["O", 0.6363, 0.7678, 0.5256], ["Dy", 0.6681, 0.2595, 0.4465], ["Dy", 0.9216, 0.452, 0.4854], ["O", 0.6617, 0.5307, 0.8757], ["O", 0.2149, 0.072, 0.4712], ["O", 0.5392, 0.8174, 0.7774], ["O", 0.6267, 0.0452, 0.7657], ["Dy", 0.8701, 0.1864, 0.223], ["O", 0.4143, 0.1833, 0.6486], ["Dy", 0.5631, 0.1214, 0.1926], ["Dy", 0.9297, 0.0886, 0.5275], ["Hf", 0.7169, 0.4274, 0.2077], ["Dy", 0.9165, 0.3646, 0.9813], ["O", 0.904, 0.5582, 0.9257], ["O", 0.0264, 0.5207, 0.6259], ["O", 0.7177, 0.4467, 0.3923], ["O", 0.416, 0.4853, 0.9601], ["Dy", 0.1922, 0.6039, 0.6899], ["O", 0.3506, 0.7029, 0.187], ["O", 0.3354, 0.7173, 0.7729], ["Hf", 0.9051, 0.8074, 0.4687], ["Dy", 0.4986, 0.6288, 0.8272], ["O", 0.8655, 0.7821, 0.639]]}, "structure_after_r2scan": {"lattice_angstrom": [[11.31, -0.054, 0.181], [-0.054, 11.631, -0.057], [0.181, -0.057, 11.269]], "sites_fractional": [["O", 0.8699, 0.2401, 0.4485], ["O", 0.7113, 0.5894, 0.1554], ["O", 0.4897, 0.987, 0.0711], ["O", 0.0635, 0.4886, 0.3555], ["Dy", 0.8923, 0.6328, 0.2329], ["Hf", 0.7483, 0.6626, 0.9783], ["O", 0.5307, 0.8958, 0.2997], ["Dy", 0.1889, 0.6394, 0.3327], ["Dy", 0.8903, 0.6025, 0.7359], ["O", 0.7985, 0.949, 0.5106], ["O", 0.2626, 0.6972, 0.5072], ["Dy", 0.3639, 0.8981, 0.1942], ["O", 0.5253, 0.4076, 0.8086], ["O", 0.6974, 0.3874, 0.0173], ["O", 0.4625, 0.3082, 0.4451], ["Dy", 0.7032, 0.8527, 0.6716], ["Hf", 0.5179, 0.3513, 0.9906], ["O", 0.2413, 0.014, 0.1154], ["Dy", 0.4082, 0.082, 0.4758], ["Hf", 0.2617, 0.4397, 0.9124], ["O", 0.2882, 0.9314, 0.3667], ["O", 0.5707, 0.714, 0.0041], ["Dy", 0.8038, 0.1322, 0.8817], ["O", 0.035, 0.8838, 0.9782], ["Hf", 0.6622, 0.5901, 0.4846], ["Dy", 0.0499, 0.6937, 0.9798], ["Hf", 0.1178, 0.4242, 0.1955], ["O", 0.9947, 0.8898, 0.5866], ["Dy", 0.1709, 0.0851, 0.2877], ["O", 0.5981, 0.0817, 0.4284], ["O", 0.5992, 0.2075, 0.8987], ["O", 0.1131, 0.3903, 0.0143], ["O", 0.0573, 0.7669, 0.3881], ["Dy", 0.4879, 0.608, 0.1614], ["Dy", 0.3796, 0.3192, 0.2711], ["Dy", 0.8955, 0.9306, 0.1167], ["Hf", 0.6994, 0.3984, 0.7539], ["O", 0.992, 0.0468, 0.2436], ["Dy", 0.6046, 0.9023, 0.935], ["O", 0.8707, 0.7448, 0.0807], ["O", 0.4146, 0.9102, 0.5689], ["Hf", 0.691, 0.9247, 0.3713], ["Dy", 0.4421, 0.7643, 0.4289], ["Dy", 0.176, 0.8824, 0.5178], ["Dy", 0.3552, 0.1083, 0.9987], ["O", 0.758, 0.9897, 0.9992], ["O", 0.893, 0.4087, 0.1884], ["O", 0.5228, 0.425, 0.1736], ["O", 0.9319, 0.0695, 0.7461], ["O", 0.2838, 0.4478, 0.733], ["O", 0.3838, 0.1278, 0.2941], ["O", 0.8468, 0.6154, 0.4219], ["O", 0.8928, 0.1984, 0.0411], ["O", 0.5399, 0.6123, 0.3596], ["O", 0.6849, 0.2503, 0.2512], ["Dy", 0.0272, 0.9083, 0.7892], ["Dy", 0.433, 0.3693, 0.6325], ["O", 0.0757, 0.6111, 0.1593], ["O", 0.279, 0.483, 0.2254], ["Hf", 0.5412, 0.1363, 0.7542], ["O", 0.2067, 0.913, 0.7158], ["O", 0.7692, 0.7879, 0.8566], ["O", 0.8372, 0.3204, 0.8165], ["O", 0.7739, 0.4737, 0.6125], ["Hf", 0.3767, 0.8729, 0.7342], ["O", 0.1752, 0.2715, 0.2497], ["O", 0.7522, 0.0295, 0.2427], ["O", 0.6281, 0.2666, 0.6501], ["O", 0.0373, 0.7186, 0.7763], ["O", 0.8255, 0.818, 0.308], ["O", 0.433, 0.0095, 0.8398], ["O", 0.3501, 0.2854, 0.9257], ["O", 0.466, 0.2257, 0.1072], ["O", 0.1872, 0.5898, 0.8947], ["O", 0.5417, 0.5445, 0.6144], ["O", 0.6327, 0.7776, 0.4926], ["Dy", 0.6665, 0.2636, 0.4539], ["Dy", 0.924, 0.4407, 0.4812], ["O", 0.6988, 0.5629, 0.8297], ["O", 0.1279, 0.0703, 0.4841], ["O", 0.5442, 0.8052, 0.7702], ["O", 0.6692, 0.0233, 0.7583], ["Dy", 0.8755, 0.1893, 0.2358], ["O", 0.4076, 0.1765, 0.6493], ["Dy", 0.5699, 0.0982, 0.2088], ["Dy", 0.9467, 0.0793, 0.5534], ["Hf", 0.7015, 0.4184, 0.1994], ["Dy", 0.9127, 0.3779, 0.9855], ["O", 0.9033, 0.5667, 0.9368], ["O", 0.0242, 0.5173, 0.6241], ["O", 0.7057, 0.4416, 0.3849], ["O", 0.4144, 0.5104, 0.9817], ["Dy", 0.1863, 0.613, 0.6939], ["O", 0.3518, 0.7185, 0.245], ["O", 0.3446, 0.708, 0.7565], ["Hf", 0.9007, 0.7888, 0.4698], ["Dy", 0.5015, 0.6133, 0.8128], ["O", 0.8192, 0.7189, 0.6151]]}, "run_times": ["r²SCAN and HSE06 on the channel's crystal in our DFT code (8 atoms): 8 s on 16 vCPUs (Intel Xeon).", "melt, quench and vibrations of the glass with PET-MAD, 6 runs (98 atoms): 1,525 to 2,389 s each on 4 vCPUs (AMD EPYC).", "r²SCAN relaxation of the glass in our DFT code, 6 runs (98 atoms): 122 to 829 s each on 16 vCPUs (AMD EPYC).", "levels of the glass in our DFT code, once with HSE06 and twice with dielectric-dependent PBE0, 6 runs (98 atoms): 315 to 816 s each on 16 vCPUs (AMD EPYC, Intel Xeon).", "melt and quench of the insulator on the channel with PET-MAD, 10 runs (270 atoms): 960 to 3,672 s each on 16 vCPUs (AMD EPYC).", "r²SCAN relaxation of the stack in our DFT code, 10 runs (366 atoms): 210 to 663 s each on 16 vCPUs (AMD EPYC, Intel Xeon)."]}